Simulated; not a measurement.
{"formula": "NaEu4S5", "space_group": "I4/m", "property": "electric field gradients and quadrupole couplings", "method": {"name": "r²SCAN+rVV10", "program": "dft", "known_error": "In our tests on 74 crystals, none a known magnet or with a U, 83 quadrupole couplings lay typically 10% from the measured ones, but small ones can be far off, and in four salts with nearly degenerate d orbitals Fe's Mössbauer splittings were mostly 1.6 to 3 times too large."}, "notes": ["The gradients are for atoms at rest. Vzz is the tensor's principal value of largest size. A coupling is the size of eQVzz/h, for the isotope's tabulated quadrupole moment Q (Stone, IAEA, INDC(NDS)-0833, 2021). A site's number counts its element's sites in the structure's order.", "Spin–orbit coupling is left out, which can move the gradients at and beside Eu. In our tests it moved some heavy elements' by next to nothing, and Bi's in Bi₂Se₃ by over half.", "We haven't compared a gradient at Eu with measurement, so the known error doesn't cover it.", "The gradients are those of the magnetic state, whose order, uneven filling of the orbitals or slight distortion can give a site a gradient or an asymmetry that the structure's symmetry forbids. Where it makes a site's atoms differ, the largest is given. An NQR line leaves out the hyperfine field of that order, which would split it.", "The remaining notes are on the crystal's structure and ground state.", "r²SCAN can make the volume of a compound of divalent Eu 5% too small."], "caution": "Some of these results are doubtful; see the notes after them.", "structure": {"cell": {"a": 9.199, "c": 5.802}, "sites": [["Na", "2a", 0, 0, 0], ["Eu", "8h", 0.2035, 0.3986, 0], ["S", "2b", 0, 0, 0.5], ["S", "8h", 0.1021, 0.6937, 0]], "relaxed_in": "r²SCAN+rVV10", "starting_structure": "a guess, made by putting other elements into another crystal's structure, and relaxing or resizing it with learned potentials"}, "values": {"sites": {"Na": {"Vzz_1e21_V_per_m2": -0.42, "asymmetry": 0.0, "Vzz_axis": "along c (towards a neighbouring S)", "isotope": "23Na", "quadrupole_coupling_size_MHz": 1.05, "highest_NQR_line_MHz": 0.524}, "Eu": {"Vzz_1e21_V_per_m2": -0.96, "asymmetry": 0.09, "isotope": "151Eu", "quadrupole_coupling_size_MHz": 20.9, "highest_NQR_line_MHz": 6.25}, "S1": {"Vzz_1e21_V_per_m2": 0.31, "asymmetry": 0.0, "isotope": "33S", "quadrupole_coupling_size_MHz": 0.512, "highest_NQR_line_MHz": 0.256}, "S2": {"Vzz_1e21_V_per_m2": 0.35, "asymmetry": 0.29, "isotope": "33S", "quadrupole_coupling_size_MHz": 0.582, "highest_NQR_line_MHz": 0.295}}}, "ground_state": {"method": "r²SCAN+rVV10", "program": "dft", "energy_above_hull_meV_per_atom": 0, "magnetic_order": "ferromagnetic"}, "notes_on_the_results": {"notes": ["At Eu, S1 and S2, a coarser mesh of k-points may change the gradient by up to a quarter, or by 0.04 × 10²¹ V/m² where it is small.", "The remaining notes are on the crystal's structure and ground state.", "r²SCAN puts europium's filled 4f states too high, which often closes a gap, and then makes its magnetic order unreliable. In that functional the crystal's electrons nearly fill whole bands, so the real one may well be a semiconductor.", "r²SCAN+rVV10 can choose the wrong magnetic order in a metal."]}, "run_times": {"this_property": ["r²SCAN+rVV10 single point with electric field gradients, 2 runs (10 atoms, spin-polarised): 1.7 min (768 k-points) and 3.3 min (2,048 k-points) on 16 vCPUs (Intel Xeon)."]}}